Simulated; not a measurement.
{"formula": "AgIn5Te8", "space_group": "P-42m", "property": "Seebeck coefficient against doping and temperature", "of": {"carriers": "holes"}, "method": {"name": "Boltzmann equation at a constant relaxation time, on r²SCAN's bands with spin–orbit coupling and without rVV10", "program": "The DFT code and BoltzTraP2 26.3.1", "known_error": "In our tests on 18 doped crystals with gaps under 1 eV in r²SCAN, it missed 76 measured coefficients by 24 μV/K in the median, and nine in ten by under 100. Our checks add no k-points between the lines that a note describes, so a value can occasionally be off by several times what they show, above all where many bands cross near an edge, as in a supercell."}, "notes": ["Each mass is that of one parabolic band with as many holes and the same conductivity or Seebeck coefficient. Those are of the holes alone, and count the undoped crystal's own among them.", "The values without an axis are for grains of all orientations side by side.", "While one sign of carrier conducts, the coefficient depends on how the relaxation time changes with energy, and not on its length. The second set of values has scattering in proportion to the density of states, which in doped crystals missed measurements by more, nearly always falling short, and sometimes had the wrong sign.", "The highest power factor is sought among the dopings of 10¹⁷ to 10²¹ per cm³ that give the coefficient the carriers' own sign, and leave the Fermi level within 0.5 eV of the gap.", "Doping only moves the Fermi level in the static crystal's bands, which is crude at 10²¹ per cm³. Phonon drag and polarons are left out, and whether the crystal can be so doped or so heated isn't calculated.", "The remaining notes are on the crystal's structure and ground state.", "r²SCAN+rVV10 puts Cu's and Ag's filled d levels too high, so such a compound's gap is typically 0.6 to 1.1 eV too narrow, and can close.", "With spin–orbit coupling a gap in r²SCAN+rVV10 is usually too narrow, so it needn't be nearer the real one than the gap without."], "caution": "Some of these results are doubtful; see the notes after them.", "values": {"net_doping_per_cm3": [1e+18, 1e+19, 1e+20, 1e+21], "seebeck_coefficient_microvolt_per_K": {"300 K": [393, 230, 162, 79], "600 K": [607, 437, 268, 110], "900 K": [-128, 437, 315, 130]}, "seebeck_coefficient_with_scattering_by_density_of_states_microvolt_per_K": {"300 K": [273, 95, 5, 62], "600 K": [303, 248, 92, 73], "900 K": [-323, 25, 169, 88]}, "seebeck_coefficient_by_axis_microvolt_per_K": {"a": {"300 K": [389, 227, 173, 86], "600 K": [622, 449, 280, 116], "900 K": [-71, 457, 323, 134]}, "c": {"300 K": [415, 240, 120, 3], "600 K": [532, 376, 196, 32], "900 K": [-332, 290, 245, 73]}}, "conductivity_over_relaxation_time_1e18_per_ohm_m_s": {"300 K": [0.061, 0.52, 3.5, 25], "600 K": [0.033, 0.32, 2.9, 23], "900 K": [0.13, 0.27, 2.4, 21]}, "conductivity_over_relaxation_time_by_axis_1e18_per_ohm_m_s": {"a": {"300 K": [0.074, 0.63, 4.2, 34], "600 K": [0.042, 0.41, 3.7, 32], "900 K": [0.16, 0.36, 3.3, 29]}, "c": {"300 K": [0.033, 0.31, 2.2, 6.4], "600 K": [0.016, 0.15, 1.2, 4.9], "900 K": [0.088, 0.099, 0.77, 4.0]}}, "undoped_seebeck_coefficient_microvolt_per_K": {"300 K": -589, "600 K": -372, "900 K": -275}, "undoped_seebeck_coefficient_with_scattering_by_density_of_states_microvolt_per_K": {"300 K": -922, "600 K": -477, "900 K": -314}, "undoped_seebeck_coefficient_by_axis_microvolt_per_K": {"a": {"300 K": -546, "600 K": -333, "900 K": -236}, "c": {"300 K": -722, "600 K": -486, "900 K": -397}}, "undoped_conductivity_over_relaxation_time_1e18_per_ohm_m_s": {"300 K": 9.5e-06, "600 K": 0.011, "900 K": 0.16}, "undoped_conductivity_over_relaxation_time_by_axis_1e18_per_ohm_m_s": {"a": {"300 K": 1.1e-05, "600 K": 0.012, "900 K": 0.18}, "c": {"300 K": 6.9e-06, "600 K": 0.0081, "900 K": 0.12}}, "undoped_carriers_of_each_sign_per_cm3": {"300 K": 34000000000000.0, "600 K": 5.8e+16, "900 K": 1.2e+18}, "fermi_level_below_the_valence_band_top_eV": {"300 K": [-0.04, 0.02, 0.11, 0.22], "600 K": [-0.2, -0.08, 0.05, 0.21], "900 K": [-0.35, -0.21, -0.03, 0.19]}, "conductivity_mass_in_electron_masses": {"300 K": [0.46, 0.54, 0.8, 1.1], "600 K": [0.87, 0.88, 0.98, 1.2], "900 K": [1.1, 1.1, 1.2, 1.4]}, "seebeck_mass_in_electron_masses": {"300 K": [0.46, 0.57, 1.5, 2.7], "600 K": [1.5, 1.5, 1.8, 2.0], "900 K": [1.7, 1.7, 1.8, 1.7]}, "highest_power_factor_over_relaxation_time_1e10_W_per_m_K2_s": {"300 K": 20, "600 K": 33, "900 K": 39}, "doping_at_that_power_factor_per_cm3": {"300 K": 5e+20, "600 K": 5e+20, "900 K": 5e+20}, "seebeck_coefficient_at_that_power_factor_microvolt_per_K": {"300 K": 116, "600 K": 160, "900 K": 181}, "gap_of_these_bands_eV": 0.58}, "structure": {"cell": {"a": 6.23, "c": 12.595}, "sites": [["Ag", "1a", 0, 0, 0], ["In", "1b", 0.5, 0.5, 0.5], ["In", "4m", 0, 0.5, 0.244], ["Te", "4n", 0.2232, 0.2232, 0.3877], ["Te", "4n", 0.2727, 0.2727, 0.8883]], "relaxed_in": "r²SCAN+rVV10", "starting_structure": "a calculated one from the Materials Project"}, "ground_state": {"method": "r²SCAN+rVV10", "program": "dft", "energy_above_hull_meV_per_atom": 0, "magnetic_order": "none"}, "notes_on_the_results": {"notes": ["The undoped crystal's own electrons and holes change the coefficient by 10 μV/K or more up to 10¹⁸ per cm³ at 600 K and up to 10¹⁹ at 900 K, and the second set's often at heavier doping and lower temperature too. Those values, of which some even have their sign reversed, hang on the gap, and on giving electrons and holes the same relaxation time. r²SCAN usually makes a gap too narrow. HSE06 gives these bands a gap of 0.90 eV.", "The bands have a gap of 0.58 eV, against a gap of 0.76 eV without spin–orbit coupling.", "The sums count the calculated bands' states within 1.2 eV of the band edges, with BoltzTraP2's limit on the Fermi function's argument (fd._FD_XMAX) set to 60. For the second set, our script finds the mean squared velocity at each energy in bins of 0.005 meV, on up to eight randomly shifted k-meshes.", "BoltzTraP2 interpolated the bands from 464 k-points that symmetry leaves distinct, and misses further points near the edges by about 1 meV. The crystal's lattice planes lie up to 12.6 Å apart, so each k-point near a band edge was put on a line of 16 across the zone, at right angles to those planes. As a check, the sums were repeated with lines of half as many, and with a Fourier series that is smoother from one line to the next, each time with other random shifts. That changes the given tables of Seebeck coefficients and conductivities by 2% or less, with a coefficient's size taken as at least 86 μV/K and at most 500.", "The undoped values hang on the gap, and the coefficient above all on the assumption that electrons and holes have the same relaxation time. At 300 and 600 K they hold only for a perfect crystal, since a real one's defects can outnumber so few carriers."]}, "run_times": {"this_property": ["r²SCAN single point, 2 runs (14 atoms): 14 s (18 k-points) and 28 s (72 k-points) on 4 vCPUs (AMD EPYC).", "r²SCAN single point with band energies, 2 runs (14 atoms, 72 k-points): 17 s (bands at 24 k-points) and 23 s (bands at 45 k-points) on 16 vCPUs (AMD EPYC).", "r²SCAN+SOC single point with band energies (14 atoms, 75 k-points, bands at 16 k-points): 2.2 min on 4 vCPUs (Intel Xeon 6975P-C).", "r²SCAN+SOC single point with band energies, 4 runs (14 atoms, 75 k-points): from 93 s (bands at 70 k-points) to 12 min (bands at 160 k-points) on 16 vCPUs, summing to 25 min.", "r²SCAN+SOC single point with band energies (14 atoms, 75 k-points, bands at 19 k-points): 4 s on one H100 GPU.", "BoltzTraP2, band interpolation and Boltzmann transport, 3 runs (14 atoms, 18 bands): from 13 s (281 irreducible k-points) to 17 s (464 irreducible k-points) on 4 vCPUs (AMD EPYC), summing to 45 s.", "Together these used 7.0 vCPU-hours and 4 s of an H100."]}}